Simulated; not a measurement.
{"formula": "Y2Sb2O", "space_group": "C2/m", "property": "plasma frequency and Fermi velocity", "method": {"name": "r²SCAN+rVV10", "program": "The DFT code and BoltzTraP2 26.3.1", "known_error": "In our tests on 28 metals, its plasma frequencies missed the measured ones by 13% in the median and were mostly too high, most of all in the magnets Fe and FeSn, at 1.7 and 2.6 times the measured."}, "notes": ["BoltzTraP2 interpolated the bands from 1796 irreducible k-points. The sums over the Fermi surface are at 300 K, without spin–orbit coupling. The plasma frequency is Drude's, unscreened. All electrons are taken to have one mean free path λ, which isn't calculated. Correlations that make electrons heavier are left out."], "structure": {"cell": {"a": 13.022, "b": 4.093, "c": 10.911, "beta": 122.6}, "sites": [["Y", "4i", 0.0267, 0, 0.1927], ["Y", "4i", 0.1986, 0, 0.5868], ["Sb", "4i", 0.3688, 0, 0.9381], ["Sb", "4i", 0.4539, 0, 0.346], ["O", "4i", 0.2097, 0, 0.3907]], "relaxed_in": "r²SCAN+rVV10", "starting_structure": "a calculated one from the Alexandria database"}, "values": {"plasma_frequency_eV": 1.97, "rms_fermi_velocity_1e5_m_per_s": 4.56, "resistivity_times_mean_free_path_1e-16_ohm_m2": 61.8, "lowest_plasma_frequency_eV": 0.78, "highest_plasma_frequency_eV": 2.56, "resistivity_times_mean_free_path_along_best_axis_1e-16_ohm_m2": 39.7, "resistivity_times_mean_free_path_along_worst_axis_1e-16_ohm_m2": 308}, "ground_state": {"method": "r²SCAN+rVV10", "program": "dft", "energy_above_hull_meV_per_atom": 87, "magnetic_order": "none"}, "notes_on_the_results": {"notes": ["The plasma frequency is 2.56 eV along b, 2.13 at 2° from c and 0.78 at 2° from the normal to the bc plane, with a root mean square of 1.97. On their own k-mesh, these sums have 0.18 states per eV and atom at the Fermi level.", "The resistivity times λ is 39.7 × 10⁻¹⁶ Ω m² along b, 49.6 at 2° from c and 308 at 2° from the normal to the bc plane, with a harmonic mean of 61.8."]}, "run_times": {"this_property": ["r²SCAN+rVV10 single point with band energies, 7 runs (10 atoms, 180 k-points): from 10 s (bands at 111 k-points) to 55 s (bands at 663 k-points) on 16 vCPUs, summing to 3.0 min.", "BoltzTraP2, band interpolation and Boltzmann transport, 4 runs (10 atoms, 4 bands): from 3 s (111 irreducible k-points) to 12 s (1,796 irreducible k-points) on 4 vCPUs (Intel Xeon), summing to 22 s.", "Together these used 49 vCPU-minutes."]}}